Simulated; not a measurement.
{"step": "Sc(Me-amd)Cp2* → Sc(Me-amd)(Cp)* + (Cp)*", "covered_by": "(Cp)*, 4 in the cell, or 2.0 a nm²", "abbreviations": {"Me-amd": "N,N'-dimethylacetamidinate, C4H9N2", "Cp": "cyclopentadienyl, C5H5"}, "face": "Al₃Sc(111)", "about": "Part of a network of reactions for the thermal atomic layer deposition of Al3Sc on itself. The slab was cut from the crystal at rev-vdW-DF2's lattice (a = 4.094 Å), and is 7.3 Å thick, with its lowest 50% of atoms held and Al and Sc outermost. In rev-vdW-DF2 it had the lowest surface energy of 9 endings of 5 low-index faces that aren't polar, each in its smallest cell, at chemical potentials midway between those of the film's equilibria with its two neighbouring solids. In rev-vdW-DF2's tests of this slab with Cl, CO and an adatom, a finer k-mesh than the energies' moved an energy of adsorption by up to 0.03 eV (2.3%), a wider cell (where the site was the same) by 0.04 eV (2.8%), and more held layers by 0.11 eV (7.6%), where the percentages are of those energies' mean size.", "method": "Plane-wave PAW DFT in our DFT code. rev-vdW-DF2 made the structures and vibrations, from starts that learned potentials proposed, and r²SCAN+rVV10, optB88-vdW and RPBE are single points on those structures. optB88-vdW is close kin to rev-vdW-DF2, so their agreement shows little. RPBE has no dispersion, so it binds large fragments too weakly, to the slab and to each other. A star marks what is adsorbed. Energies are electronic, with no zero-point energy unless they say so. PET-MAD ran with D3 dispersion. The slab is Al84Sc28, with its lowest 56 atoms held, in a cell of 2.03 nm² by 27.5 Å, with a dipole correction. Its k-mesh is 2×2 shifted for structures and 2×2 shifted for energies, which are extrapolated from a Gaussian smearing of 0.2 eV. Each energy had a search for lower electronic states. rev-vdW-DF2's also tested for a magnet, and the other methods have spin only where it found one. In a bond or a structure the slab's atoms are marked (s) and the layer's (l), and z is from the slab's highest atom under the layer alone. Atoms count as bonded within 1.22 times the sum of their covalent radii plus 0.1 Å, and hollows of different stacking aren't told apart. Wavenumbers are with the slab held still, so by the reduced mass the stretch of a bond to one of its atoms is too low, by up to about half where that atom is much the lighter. The layer is held still too, so the stretch of a heavy atom's bond to one of its light atoms can be several times too low. The layer's copies are spectators, and whatever the equation names is added to them. Every structure has that same count, which stay whole on the slab but are arranged anew, and its energy is taken against the layer alone, as its own search arranged it, which needn't be the lowest way. What is added can squeeze the spectators into the rest of a small cell, which can cost more than on a wide face at this coverage. Only a metal atom that is added, bare or in a complex, may bond to spectators, and not if one of its ligands is their like. Any other bond to one counts as another species, and so as another step. Whether such a layer would form, or last at a process's temperature, isn't tested here. Each reactant and product is at its lowest found, in a cell of its own with the whole layer. But Sc(Me-amd)Cp2* was sought by landing the free molecule, so a lower form may lie behind a barrier. A path may pass through such a form, and the values still count from the given one.", "the_layer_alone_in_rev-vdW-DF2": {"copies_by_their_bonds": {"C to 1 Sc (×5)": 4}}, "search": "The learned potential PET-MAD began 64 scans, tried tops in 96 further arrangements of the spectators, and refined the lowest. DFT tried 2 of its lowest paths, and a lower one may exist. Moves between sites, of the spectators too, are taken to be faster than the step.", "known_errors": ["Against 15 barriers of small molecules on Ru, Rh, Ir and NiAl, derived from measurements (three are those of functionals that match molecular beams, one of them RPBE), the mean absolute error was 0.41 eV (46% of the mean size) in rev-vdW-DF2, 0.50 (55%) in r²SCAN+rVV10, 0.35 (39%) in optB88-vdW and 0.16 (18%) in RPBE. On average rev-vdW-DF2 put the 7 from the gas 0.56 eV (77%) too low, the 5 splittings on the surface 0.29 eV (31%) too low and the 3 recombinations 0.28 eV (22%) too high. In rev-vdW-DF2, 29 differences between them of over 0.2 eV (0.87 on average) were 58% off, and 86% had the right sign. So rev-vdW-DF2 missed our pass mark (0.2 eV and 25%, with differences under 50% off and 85% right in sign). RPBE met it. Trends between faces are barely tested. No measured case had a halogen, a precursor or a large ligand, or was on Mo or a silicide.", "In all 26 whole reactions that were checked against tabulated enthalpies (of metal halides, carbonyls and RuO₄), all four methods put the way from the gaseous precursor to the film too far uphill, by a mean 1.6 to 1.9 eV a molecule (47% to 57% of the mean size). Their spread doesn't show this error, and how it's shared among the steps is unknown.", "That check is of clean faces. Among spectators only two values were checked, water's binding among O on Ru and CO's barrier to burning among O on Rh (with 0.44 of a layer, against the measured 0.5), and the mean absolute error was 0.18 eV (20% of the mean size) in rev-vdW-DF2, 0.33 (37%) in r²SCAN+rVV10, 0.18 (21%) in optB88-vdW and 0.27 (30%) in RPBE. These are too few for a pass.", "A lower arrangement may exist. A fragment that is no step's reactant has seldom had such a start.", "Of 161 random states and tops on covered faces, a search twice as long from another seed found one lower by over 0.1 eV for 29 (18%), by 1.12 eV at most, and only a higher one for 25. It found one for 1 of the 2 that had none.", "In 14 random cases with no spin in the narrower cells, VASP's r²SCAN+rVV10 gave the saddles' heights over their two ends within 0.008 eV of this program's on average (1.0% of their mean size), and 0.04 eV at worst."], "outcome": "On the lowest proposed path DFT couldn't converge this step's saddle, so the barrier is only an estimate, which may be too high or too low. The top is no stationary point: DFT relaxed it with its reacting coordinates held where PET-MAD's path was highest, and with springs on any other bond within the adsorbate that was about to part. ", "in_rev-vdW-DF2": {"apart": {"Sc(Me-amd)Cp2*": "C to 1 Sc"}, "at_the_top": {"bonds_to_the_slab_Å": {"C17–Sc(s)": [2.48], "C19–Sc(s)": [2.59], "C21–Sc(s)": [2.62], "C23–Sc(s)": [2.57], "C25–Sc(s)": [2.5]}, "own_bonds_Å": {"Sc1–N6": 2.14, "C2–N6": 1.45, "Sc1–C7": 2.56, "N6–C7": 1.34, "C7–C8": 1.5, "Sc1–N12": 2.15, "C7–N12": 1.34, "N12–C13": 1.45, "C17–C19": 1.42, "C19–C21": 1.42, "C21–C23": 1.41, "Sc1–C25": 2.5, "C17–C25": 1.44, "C23–C25": 1.43, "Sc1–H26": 2.2, "Sc1–C27": 2.45, "Sc1–C29": 2.45, "C27–C29": 1.42, "Sc1–C31": 2.48, "C29–C31": 1.42, "Sc1–C33": 2.5, "C31–C33": 1.42, "Sc1–C35": 2.48, "C27–C35": 1.42, "C33–C35": 1.42}, "bader_charge_e": -0.18, "bader_charges_e": {"Sc1": 1.77, "C2": 0.36, "N6": -1.21, "C7": 0.97, "C8": 0.0, "N12": -1.22, "C13": 0.34, "C17": -0.21, "C19": -0.13, "C21": -0.12, "C23": -0.13, "C25": -0.32, "C27": -0.15, "C29": -0.14, "C31": -0.14, "C33": -0.15, "C35": -0.17}, "work_function_eV": {"the_layer_alone": 3.96, "with_it": 3.4}, "wavenumbers_cm-1": "24i 29 46 53 63 68 73 79 85 95 102 115 123 134 144 150 174 188 216 227 243 249 260 277 305 328 331 374 546 550 567 582 588 603 603 713 731 759 765 777 781 787 805 818 831 834 840 846 869 877 936 981 1004 1005 1009 1026 1050 1052 1053 1056 1070 1082 1092 1107 1115 1124 1137 1205 1236 1248 1325 1342 1344 1354 1359 1373 1396 1406 1410 1417 1418 1425 1428 1435 1439 1440 1449 1464 1494 2857 2871 2889 2926 2931 2948 2968 3004 3006 3054 3108 3109 3116 3126 3130 3138 3142 3152 3173", "to_the_nearest_spectators_Å": ["H20–H(l) 1.99", "H24–H(l) 2.00", "H22–H(l) 2.02"], "structure_Å": "Sc1 0.00 0.00 3.19; C2 -2.37 -1.39 5.22; H3 -3.09 -2.19 4.96; H4 -2.92 -0.43 5.18; H5 -2.04 -1.55 6.27; N6 -1.26 -1.33 4.30; C7 -0.39 -2.34 4.15; C8 -0.53 -3.63 4.91; H9 -1.58 -3.97 4.88; H10 -0.27 -3.48 5.97; H11 0.11 -4.42 4.50; N12 0.61 -2.06 3.30; C13 1.74 -2.95 3.17; H14 2.47 -2.48 2.48; H15 1.46 -3.91 2.71; H16 2.26 -3.15 4.13; C17 -2.80 0.11 2.05; H18 -2.51 -0.94 1.92; C19 -4.09 0.58 2.36; H20 -5.00 -0.02 2.44; C21 -4.03 1.98 2.58; H22 -4.86 2.61 2.86; C23 -2.68 2.39 2.44; H24 -2.30 3.39 2.58; C25 -1.90 1.23 2.14; H26 -0.90 1.32 1.68; C27 1.98 0.59 4.52; H28 2.78 -0.13 4.61; C29 0.85 0.71 5.38; H30 0.64 0.07 6.24; C31 0.05 1.78 4.92; H32 -0.90 2.10 5.35; C33 0.68 2.33 3.78; H34 0.31 3.17 3.18; C35 1.87 1.61 3.53; H36 2.57 1.80 2.72; Sc(s) -3.30 1.55 0.10; H(l) -4.68 -1.99 2.50; H(l) -1.24 5.05 2.20; H(l) -5.42 4.44 2.21"}}, "notes": ["On the clean face's lowest proposed path DFT found no saddle, as it only falls towards the products, so there is no top to compare.", "In RPBE the reactant lies above the free molecule at this structure, so barriers and rates from that state mean little there."], "doubts": ["The barrier to getting through the layer from the gas has no estimate here, and may be what limits this step."], "run_times": ["a search for a fragment's layers with the learned potential PET-MAD (192 atoms): 4,096 s on 16 vCPUs (AMD EPYC).", "anneals by molecular dynamics, and relaxations with a learned potential, and not DFT (152 atoms): 189 s on one shared H100.", "relaxations with a learned potential, and not DFT (152 atoms): 2 s on one shared H100.", "rev-vdW-DF2 relaxation of a slab in our DFT code, 5 runs (152 atoms): 259 to 870 s each on 16 vCPUs (AMD EPYC, Intel Xeon).", "rev-vdW-DF2 single point on a slab in our DFT code, with a search for lower electronic states, 4 runs (152 to 188 atoms): 66 to 681 s each on 16 vCPUs (AMD EPYC, Intel Xeon).", "a search for a fragment's poses with the learned potential PET-MAD (148 atoms): 2,035 s on 16 vCPUs (AMD EPYC).", "a search for a step's saddles with the learned potential PET-MAD, 2 runs (148 to 188 atoms): 4,491 to 5,792 s each on 16 vCPUs (AMD EPYC, Intel Xeon).", "a search for a fragment's poses among spectators with the learned potential PET-MAD (188 atoms): 1,022 s on 16 vCPUs (Intel Xeon).", "rev-vdW-DF2 search for a saddle and its ends in our DFT code, with the learned potential PET-MAD choosing the steps (188 atoms): 6,793 s on 16 vCPUs (Intel Xeon).", "r²SCAN+rVV10 single point on a slab in our DFT code, with a search for lower electronic states, 2 runs (152 to 188 atoms): 209 to 327 s each on 16 vCPUs (Intel Xeon).", "optB88-vdW single point on a slab in our DFT code, with a search for lower electronic states, 2 runs (152 to 188 atoms): 125 to 154 s each on 16 vCPUs (Intel Xeon).", "RPBE single point on a slab in our DFT code, with a search for lower electronic states, 2 runs (152 to 188 atoms): 76 to 95 s each on 16 vCPUs (Intel Xeon).", "rev-vdW-DF2 force constants of an adsorbate by finite differences in our DFT code, 6 runs (188 atoms): 1,465 to 2,170 s each on 16 vCPUs (Intel Xeon)."]}